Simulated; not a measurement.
{"formula": "Tl3LaAc2Te6", "space_group": "C2/m", "property": "orbital make-up of the electronic states", "method": {"name": "r²SCAN+rVV10, with Löwdin's projections of the states", "program": "our DFT code", "known_error": "In our tests on 61 crystals, our DFT code and VASP agreed within 0.05 eV on a centre and 1 point on a share nine times in ten, but another choice of orbitals often changes a share by 10 to 60% of itself, and typically moves a centre by 0.1 eV, or by 0.3 for an early metal's d and 0.7 for a metal's p."}, "notes": ["Our DFT code projects the states on free atoms' orbitals, made orthogonal by Löwdin's method, and our own script averages over energy, so counts and shares are approximate.", "A shell's centre is the mean energy of the middle 80% of its filled states, over all its element's atoms, and its marks are the means around their 10% and 90% points. Its count includes its share of the bonds, so a formally empty shell has one too.", "Energies are from the valence-band top, and states are counted down to −12 eV, or −17 for Tl 6s, Tl 6p, La 5d, Ac 6d, Te 5s and Te 5p. A shell may have gaps between its marks, so its centre is a mean and needn't be a level. Weight in a distant band can pull a mark far out, and the centre too.", "The shares of the highest filled and the lowest empty state are means over any states that are degenerate with them. Those within 0.3 eV can differ, since a flatter band nearby can outweigh that state.", "The rest of the states lies in shells that aren't named, such as most elements' outer s, or in no orbital, as between the atoms. Most metals' empty p shells aren't projected on, so their neighbours' counts and shares take in part of that weight.", "The d shells of La and Ac are wide enough to take in part of the neighbours' states, so their weight in the filled states can be too high.", "The f shell of La is empty in the free atom, so its count is mixed in from other states, and its weight in the filled states depends much on the projection.", "The f shell of Ac is empty in the free atom, so its count is mixed in from other states, and its weight in the filled states depends much on the projection.", "r²SCAN puts the empty f levels of La too low, so their share of the lowest empty states can be too high.", "These states are calculated without spin–orbit coupling, which would split Te 5p and Tl 6p.", "The remaining notes are on the crystal's structure and ground state.", "The gap in r²SCAN+rVV10 is typically 20 to 30% too narrow, by our tests."], "values": {"filled_shells": {"Tl 6s": {"electrons_per_atom": 1.9, "centre_eV": -4.77, "lower_mark_eV": -5.6, "upper_mark_eV": -1.1}, "Tl 6p": {"electrons_per_atom": 1.0, "centre_eV": null, "lower_mark_eV": null, "upper_mark_eV": -1.5}, "La 5d": {"electrons_per_atom": 1.8, "centre_eV": null, "lower_mark_eV": null, "upper_mark_eV": -1.2}, "La 4f": {"electrons_per_atom": 0.2, "centre_eV": -1.37, "lower_mark_eV": -3.7, "upper_mark_eV": -0.7}, "Ac 6d": {"electrons_per_atom": 1.9, "centre_eV": null, "lower_mark_eV": null, "upper_mark_eV": -1.2}, "Ac 5f": {"electrons_per_atom": 0.4, "centre_eV": -2.89, "lower_mark_eV": -10.2, "upper_mark_eV": -0.9}, "Te 5s": {"electrons_per_atom": 1.7, "centre_eV": -10.41, "lower_mark_eV": -11.1, "upper_mark_eV": -9.5}, "Te 5p": {"electrons_per_atom": 4.5, "centre_eV": -1.96, "lower_mark_eV": -3.6, "upper_mark_eV": -1.0}}, "shares_within_0.3_eV_of_the_valence_band_top_percent": {"Te 5p": 65, "Tl 6s": 20, "Ac 5f": 5, "La 4f": 3, "Tl 6p": 2, "Te 5s": 2, "Ac 6d": 1, "La 5d": 1, "the rest": 1}, "shares_within_0.3_eV_of_the_conduction_band_bottom_percent": {"Ac 6d": 47, "La 5d": 27, "Te 5p": 10, "La 4f": 4, "Tl 6p": 2, "Ac 5f": 1, "Te 5s": 1, "the rest": 9}, "shares_of_the_highest_filled_state_percent": {"Te 5p": 67, "Tl 6s": 21, "Ac 5f": 6, "La 4f": 4, "Te 5s": 1, "the rest": 1}, "shares_of_the_lowest_empty_state_percent": {"Ac 6d": 51, "La 5d": 29, "Te 5p": 9, "Te 5s": 1, "the rest": 10}}, "structure": {"cell": {"a": 8.199, "b": 14.196, "c": 8.479, "beta": 108.79}, "sites": [["Tl", "2a", 0, 0, 0], ["Tl", "4g", 0, 0.3316, 0], ["La", "2d", 0, 0.5, 0.5], ["Ac", "4h", 0, 0.1664, 0.5], ["Te", "4i", 0.2515, 0, 0.7316], ["Te", "8j", 0.2393, 0.3371, 0.7296]], "relaxed_in": "r²SCAN+rVV10", "starting_structure": "a calculated one from the Alexandria database"}, "ground_state": {"method": "r²SCAN+rVV10", "program": "our DFT code", "energy_above_hull_meV_per_atom": 19, "magnetic_order": "none"}, "notes_on_the_results": {"notes": ["Part of Tl 6p lies far down, among the s bands, which pull its lower mark down to −10.5 eV, and can pull its centre too, which comes out at −3.57 eV, so neither is given as a value.", "Part of La 5d lies far down, among the s bands, which pull its lower mark down to −8.9 eV, and can pull its centre too, which comes out at −2.59 eV, so neither is given as a value.", "Part of Ac 6d lies far down, among the s bands, which pull its lower mark down to −10.4 eV, and can pull its centre too, which comes out at −3.08 eV, so neither is given as a value."]}, "run_times": {"this_property": ["Our DFT code, r²SCAN+rVV10 single point with density of states (12 atoms, 48 k-points, 448-point k-mesh for the density of states): 2.2 min on 16 vCPUs (Intel Xeon)."]}}